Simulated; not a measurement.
{"step": "Co(CO)* → Co* + CO*", "covered_by": "Co*, 3 in the cell, or 2.7 a nm²", "face": "CoSi₂(111)", "about": "Part of a network of reactions for the thermal atomic layer deposition of CoSi2 on itself. The slab was cut from the crystal at rev-vdW-DF2's lattice (a = 5.349 Å), and is 10.7 Å thick, with its lowest 50% of atoms held and Si outermost. In rev-vdW-DF2 it had the lowest surface energy of 18 endings of 9 low-index faces that aren't polar, each in its smallest cell, at chemical potentials midway between those of the film's equilibria with its two neighbouring solids. In rev-vdW-DF2's tests of this slab with Cl, CO and an adatom, a finer k-mesh than the energies' moved an energy of adsorption by up to 0.02 eV (1.6%), a wider cell (where the site was the same) by 0.01 eV (1.2%), and more held layers by 0.09 eV (7.5%), where the percentages are of those energies' mean size.", "method": "Plane-wave PAW DFT in our DFT code. rev-vdW-DF2 made the structures and vibrations, from starts that learned potentials proposed, and r²SCAN+rVV10, optB88-vdW and RPBE are single points on those structures. optB88-vdW is close kin to rev-vdW-DF2, so their agreement shows little. RPBE has no dispersion, so it binds large fragments too weakly, to the slab and to each other. A star marks what is adsorbed. Energies are electronic, with no zero-point energy unless they say so. PET-MAD ran with D3 dispersion. The slab is Co36Si72, with its lowest 54 atoms held, in a cell of 1.12 nm² by 27.5 Å, with a dipole correction. Its k-mesh is 2×2 shifted for structures and 3×3 shifted for energies, which are extrapolated from a Gaussian smearing of 0.2 eV. Each energy had a search for lower electronic states. rev-vdW-DF2's also tested for a magnet, and the other methods have spin only where it found one. In a bond or a structure the slab's atoms are marked (s) and the layer's (l), and z is from the slab's highest atom under the layer alone. Atoms count as bonded within 1.22 times the sum of their covalent radii plus 0.1 Å, and hollows of different stacking aren't told apart. Wavenumbers are with the slab held still, so by the reduced mass the stretch of a bond to one of its atoms is too low, by up to about half where that atom is much the lighter. The layer is held still too, so the stretch of a heavy atom's bond to one of its light atoms can be several times too low. The layer serves as the surface. Its atoms stay near their places in the lowest arrangement found in which all touch the slab, and none of the slab's moves by over about 1.8 Å. Each energy is taken against that layer alone. Whatever the equation names is added to the whole layer. Whether such a layer would form, or last at a process's temperature, isn't tested here. Each reactant and product is at its lowest found, in a cell of its own with the whole layer.", "the_layer_alone_in_rev-vdW-DF2": {"copies_by_their_bonds": {"Co to 3 Co and 4 Si": 3}}, "search": "The learned potential PET-MAD began 18 scans and 40 guesses with the bonds half made, and refined the lowest. DFT tried 1 of its lowest paths, and a lower one may exist. Moves between sites are taken to be faster than the step.", "known_errors": ["Against 15 barriers of small molecules on Ru, Rh, Ir and NiAl, derived from measurements (three are those of functionals that match molecular beams, one of them RPBE), the mean absolute error was 0.41 eV (46% of the mean size) in rev-vdW-DF2, 0.50 (55%) in r²SCAN+rVV10, 0.35 (39%) in optB88-vdW and 0.16 (18%) in RPBE. On average rev-vdW-DF2 put the 7 from the gas 0.56 eV (77%) too low, the 5 splittings on the surface 0.29 eV (31%) too low and the 3 recombinations 0.28 eV (22%) too high. In rev-vdW-DF2, 29 differences between them of over 0.2 eV (0.87 on average) were 58% off, and 86% had the right sign. So rev-vdW-DF2 missed our pass mark (0.2 eV and 25%, with differences under 50% off and 85% right in sign). RPBE met it. Trends between faces are barely tested. No measured case had a halogen, a precursor or a large ligand, or was on Mo or a silicide.", "In all 26 whole reactions that were checked against tabulated enthalpies (of metal halides, carbonyls and RuO₄), all four methods put the way from the gaseous precursor to the film too far uphill, by a mean 1.6 to 1.9 eV a molecule (47% to 57% of the mean size). Their spread doesn't show this error, and how it's shared among the steps is unknown.", "That check is of clean faces. Among spectators only two values were checked, water's binding among O on Ru and CO's barrier to burning among O on Rh (with 0.44 of a layer, against the measured 0.5), and the mean absolute error was 0.18 eV (20% of the mean size) in rev-vdW-DF2, 0.33 (37%) in r²SCAN+rVV10, 0.18 (21%) in optB88-vdW and 0.27 (30%) in RPBE. These are too few for a pass.", "A lower arrangement may exist. A fragment that is no step's reactant has seldom had such a start.", "Of 161 random states and tops on covered faces, a search twice as long from another seed found one lower by over 0.1 eV for 29 (18%), by 1.12 eV at most, and only a higher one for 25. It found one for 1 of the 2 that had none.", "In 14 random cases with no spin in the narrower cells, VASP's r²SCAN+rVV10 gave the saddles' heights over their two ends within 0.008 eV of this program's on average (1.0% of their mean size), and 0.04 eV at worst."], "outcome": "On the lowest proposed path DFT couldn't converge this step's saddle, so the barrier is only an estimate, which may be too high or too low. The top is no stationary point: DFT relaxed it with its reacting coordinates held where PET-MAD's path was highest, and with springs on any other bond within the adsorbate that was about to part. ", "top_above_the_reactants_eV": {"clean": {"rev-vdW-DF2": 1.57, "r²SCAN+rVV10": 1.36, "optB88-vdW": 1.58, "RPBE": 1.61}}, "top_above_the_products_eV": {"clean": {"rev-vdW-DF2": 1.08, "r²SCAN+rVV10": 1.16, "optB88-vdW": 1.04, "RPBE": 1.08}}, "reaction_energy_eV": {"covered": {"rev-vdW-DF2": -0.1, "r²SCAN+rVV10": 0.02, "optB88-vdW": -0.11, "RPBE": -0.08, "range": "0.13 eV, of values near zero (0.13 eV without RPBE)", "signs": "too near zero to tell"}, "clean": {"rev-vdW-DF2": 0.49, "r²SCAN+rVV10": 0.19, "optB88-vdW": 0.54, "RPBE": 0.53}}, "in_rev-vdW-DF2": {"apart": {"Co(CO)*": "Co to 3 Co and 4 Si", "Co*": "Co to 3 Co and 4 Si", "CO*": "C to 1 Co"}, "at_the_top": {"bonds_to_the_slab_Å": {"Co1–Si(s)": [2.2, 2.3, 2.34, 2.35], "Co1–Co(s)": [2.47, 2.52, 2.59], "C2–Co(l)": [1.99], "C2–Co(s)": [2.08], "C2–Si(s)": [2.09]}, "own_bonds_Å": {"Co1–C2": 1.98, "C2–O3": 1.22}, "bader_charge_e": -0.92, "bader_charges_e": {"Co1": -0.14, "C2": 0.27, "O3": -1.05}, "work_function_eV": {"the_layer_alone": 4.92, "with_it": 5.17}, "moment_of_the_cell_μB": {"the_layer_alone": 2.09, "with_it": 0.64}, "wavenumbers_cm-1": "94 124 194 211 238 307 341 355 1554"}}, "notes": ["The equation's Co* is a further atom on the whole layer, which is often bound more weakly than the layer's own, and its coverage isn't the layer's."], "doubts": ["Some of these results are doubtful; see the notes after them."], "notes_on_the_results": {"doubts": ["Co(CO)* has a moment in r²SCAN+rVV10 that differs from rev-vdW-DF2's by over 2 μB, so that energy may include the slab's own magnetism.", "Co* has a moment in r²SCAN+rVV10 that differs from rev-vdW-DF2's by over 2 μB, so that energy may include the slab's own magnetism.", "CO* has a moment in r²SCAN+rVV10 that differs from rev-vdW-DF2's by over 2 μB, so that energy may include the slab's own magnetism.", "CO* had the program's warning on its electronic state: unconfirmed state.", "The top has a moment in r²SCAN+rVV10 that differs from rev-vdW-DF2's by over 2 μB, so that energy may include the slab's own magnetism.", "The layer alone has a moment in r²SCAN+rVV10 that differs from rev-vdW-DF2's by over 2 μB, so that energy may include the slab's own magnetism."]}, "run_times": ["a search for a fragment's layers with the learned potential PET-MAD (134 atoms): 1,951 s on 16 vCPUs (AMD EPYC).", "anneals by molecular dynamics, and relaxations with a learned potential, and not DFT (111 atoms): 130 s on one shared H100.", "relaxations with a learned potential, and not DFT (111 atoms): 1 s on one shared H100.", "rev-vdW-DF2 relaxation of a slab in our DFT code, 4 runs (111 atoms): 162 to 246 s each on 16 vCPUs (AMD EPYC).", "rev-vdW-DF2 single point on a slab in our DFT code, with a search for lower electronic states, 2 runs (111 to 114 atoms): 543 to 722 s each on 32 vCPUs (AMD EPYC, Intel Xeon).", "a search for a fragment's poses with the learned potential PET-MAD (114 atoms): 1,659 s on 16 vCPUs (Intel Xeon).", "a search for a step's saddles with the learned potential PET-MAD (114 atoms): 4,868 s on 16 vCPUs (Intel Xeon).", "rev-vdW-DF2 search for a saddle and its ends in our DFT code, with the learned potential PET-MAD choosing the steps (114 atoms): 7,940 s on 16 vCPUs (AMD EPYC).", "r²SCAN+rVV10 single point on a slab in our DFT code, with a search for lower electronic states, 2 runs (111 to 114 atoms): 398 to 2,298 s each on 32 vCPUs (AMD EPYC, Intel Xeon).", "optB88-vdW single point on a slab in our DFT code, with a search for lower electronic states, 2 runs (111 to 114 atoms): 260 to 596 s each on 32 vCPUs (AMD EPYC, Intel Xeon).", "RPBE single point on a slab in our DFT code, with a search for lower electronic states, 2 runs (111 to 114 atoms): 142 to 495 s each on 32 vCPUs (AMD EPYC, Intel Xeon).", "rev-vdW-DF2 single point on a slab in our DFT code, with a search for lower electronic states (111 atoms): 697 s on 16 vCPUs (Intel Xeon).", "rev-vdW-DF2 force constants of an adsorbate by finite differences in our DFT code (114 atoms): 1,336 s on 16 vCPUs (Intel Xeon)."]}